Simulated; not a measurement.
{"material": "amorphous B₀.₇La₀.₃O₁.₅ on monolayer WSe₂", "family": "amorphous insulators on monolayer channels", "design": {"channel": "WSe2", "host": "B", "guest": "La", "share": 0.3, "nitrogen": 0}, "what": "one cell of amorphous B₀.₇La₀.₃O₁.₅", "formula": "La14B32O69", "method": "Quenched from the melt with the learned potential PET-MAD, which also gave the vibrations, and relaxed with its cell in r²SCAN (our DFT code). The gap with vibrations is from one snapshot, so its difference from the gap at rest is noisy. A gap is at Γ. It passes over one filled level for every 20 anions, and up to as many empty ones that are spread over fewer than ten atoms. The optical permittivity is from r²SCAN in VASP.", "check_against_measurements": {"summary": "This method failed its check, against 20 barriers for holes by photoemission on MoS₂ and WS₂ of one or more layers. A change of insulator was 1.31 eV off (root mean square), where 0.5 was allowed and predicting no change gives 1.28. The values were 1.0 eV off, and the worst, one each of TiO₂ and ZnO, 2.5 eV. Three changes of channel on silica were 0.95 eV off, against 0.57. Six conduction edges by internal photoemission were from 0.4 eV too low to 1.4 eV too high. These figures are from before hydrogen was tethered to the anions in the melt. The channel's gap, which the barrier for electrons subtracts, is unchecked, as are the density, the permittivity and the bonds.", "properties": {}}, "caveats": ["By our own rule, a cell is partly crystallised if its cations' strongest Bragg peak is over half a perfect crystal's. Glassy ones have 0.15 to 0.4 of it, and some lie between.", "The hybrid's gaps of these glasses can miss those of real films by about 2 eV either way. Silica's is 9.9 eV against a measured 8.9 (Afanas'ev and Stesmans, 2000)."], "quench_ps": 14.1, "partly_crystallised": false, "density_g_cm3": 3.548, "optical_permittivity_zz": 2.701, "gap_ev": {"r2scan": 5.094, "hse06": 6.299, "dielectric_dependent_pbe0": 8.157, "dielectric_dependent_pbe0_with_vibrations": 7.909}, "cations": {"B": {"anions_around": 3.0, "median_bond_angstrom": 1.382}, "La": {"anions_around": 7.786, "median_bond_angstrom": 2.553}}, "largest_force_left_ev_angstrom": 0.052, "structure_from_learned_potential": {"lattice_angstrom": [[11.722, 0.0, 0.0], [0.0, 11.722, 0.0], [0.0, 0.0, 11.722]], "sites_fractional": [["O", 0.1412, 0.6655, 0.2035], ["O", 0.9734, 0.442, 0.4911], ["O", 0.5614, 0.4711, 0.5836], ["O", 0.1799, 0.2864, 0.0906], ["B", 0.7378, 0.095, 0.3915], ["O", 0.5483, 0.6968, 0.8117], ["O", 0.0995, 0.1656, 0.9502], ["B", 0.0106, 0.2159, 0.247], ["La", 0.5882, 0.2726, 0.2871], ["B", 0.7293, 0.846, 0.3227], ["O", 0.3314, 0.5954, 0.168], ["B", 0.9451, 0.3057, 0.7087], ["B", 0.5267, 0.3771, 0.5296], ["O", 0.5143, 0.7027, 0.6116], ["B", 0.7337, 0.4947, 0.2605], ["O", 0.274, 0.7245, 0.7067], ["B", 0.9851, 0.7367, 0.9185], ["La", 0.8071, 0.0797, 0.1364], ["B", 0.9306, 0.4911, 0.5858], ["B", 0.1501, 0.749, 0.4298], ["O", 0.8881, 0.7787, 0.8589], ["O", 0.8183, 0.5085, 0.6108], ["O", 0.3612, 0.7792, 0.2576], ["O", 0.0094, 0.5209, 0.6741], ["B", 0.1424, 0.9842, 0.6136], ["B", 0.2142, 0.5867, 0.1679], ["O", 0.2814, 0.4229, 0.9767], ["O", 0.5179, 0.289, 0.0825], ["O", 0.224, 0.7103, 0.5157], ["O", 0.7412, 0.4053, 0.182], ["O", 0.3721, 0.356, 0.301], ["B", 0.2181, 0.7716, 0.621], ["O", 0.2931, 0.2054, 0.629], ["La", 0.6577, 0.9409, 0.5881], ["La", 0.5175, 0.9615, 0.2748], ["O", 0.7635, 0.1214, 0.9186], ["La", 0.2484, 0.6109, 0.8704], ["B", 0.5276, 0.7634, 0.7132], ["O", 0.0803, 0.037, 0.534], ["O", 0.6221, 0.0798, 0.4067], ["O", 0.2645, 0.1808, 0.8292], ["O", 0.0167, 0.7997, 0.0145], ["O", 0.2374, 0.2559, 0.3752], ["O", 0.2551, 0.0454, 0.9829], ["B", 0.0918, 0.2187, 0.0551], ["La", 0.9688, 0.9229, 0.3863], ["O", 0.643, 0.5152, 0.8057], ["O", 0.2126, 0.4663, 0.3958], ["O", 0.8968, 0.2445, 0.6231], ["O", 0.7778, 0.2797, 0.0346], ["La", 0.0182, 0.5306, 0.317], ["La", 0.6906, 0.6493, 0.5034], ["B", 0.3665, 0.0412, 0.03], ["La", 0.2008, 0.8535, 0.1196], ["O", 0.2614, 0.7518, 0.9899], ["La", 0.371, 0.5656, 0.5792], ["O", 0.7695, 0.1738, 0.3076], ["O", 0.043, 0.7177, 0.4183], ["O", 0.6313, 0.8265, 0.3862], ["O", 0.4071, 0.3453, 0.5379], ["B", 0.5459, 0.5785, 0.8045], ["B", 0.2146, 0.3974, 0.0649], ["O", 0.3844, 0.9628, 0.109], ["B", 0.3181, 0.8398, 0.3573], ["O", 0.1686, 0.4807, 0.136], ["O", 0.4409, 0.1263, 0.9963], ["O", 0.0016, 0.1962, 0.1249], ["O", 0.597, 0.1101, 0.1339], ["O", 0.1493, 0.8665, 0.6163], ["O", 0.8278, 0.7943, 0.3516], ["O", 0.7063, 0.1078, 0.7206], ["O", 0.6503, 0.2864, 0.8731], ["O", 0.0113, 0.3213, 0.2908], ["B", 0.2513, 0.1422, 0.7176], ["B", 0.5306, 0.5766, 0.3096], ["B", 0.3935, 0.2687, 0.6283], ["B", 0.2681, 0.3764, 0.3619], ["O", 0.9762, 0.9311, 0.161], ["O", 0.7225, 0.9256, 0.2335], ["B", 0.4003, 0.6744, 0.2174], ["La", 0.8411, 0.5515, 0.8221], ["O", 0.0324, 0.6403, 0.8881], ["B", 0.947, 0.8802, 0.065], ["O", 0.4752, 0.2607, 0.7078], ["B", 0.7294, 0.2362, 0.9359], ["O", 0.3828, 0.9063, 0.4162], ["O", 0.5294, 0.8771, 0.7168], ["O", 0.6013, 0.3024, 0.4845], ["B", 0.7816, 0.3962, 0.0699], ["La", 0.4504, 0.3374, 0.8917], ["O", 0.8153, 0.0347, 0.4542], ["B", 0.5216, 0.1747, 0.0731], ["O", 0.622, 0.4993, 0.3069], ["O", 0.4383, 0.5256, 0.8038], ["La", 0.0455, 0.238, 0.4823], ["O", 0.8803, 0.3529, 0.792], ["O", 0.8534, 0.9169, 0.0003], ["O", 0.7558, 0.7815, 0.6063], ["O", 0.5152, 0.6493, 0.2171], ["B", 0.7466, 0.0625, 0.8152], ["O", 0.4095, 0.1521, 0.2945], ["O", 0.4633, 0.5827, 0.3998], ["O", 0.197, 0.8354, 0.3604], ["B", 0.1011, 0.4435, 0.6914], ["B", 0.8372, 0.8808, 0.8883], ["B", 0.2067, 0.1301, 0.9185], ["O", 0.0124, 0.1204, 0.3118], ["O", 0.2085, 0.4754, 0.7032], ["O", 0.065, 0.3285, 0.6967], ["La", 0.7004, 0.3136, 0.6746], ["O", 0.8193, 0.4807, 0.0076], ["O", 0.7807, 0.9468, 0.8139], ["O", 0.8176, 0.5526, 0.3058], ["O", 0.1947, 0.0429, 0.7036], ["B", 0.343, 0.2378, 0.3195]]}, "structure_after_r2scan": {"lattice_angstrom": [[11.336, -0.309, 0.433], [-0.309, 11.685, 0.197], [0.433, 0.197, 12.022]], "sites_fractional": [["O", 0.1285, 0.6517, 0.2058], ["O", 0.9611, 0.4246, 0.5032], ["O", 0.5735, 0.4866, 0.5845], ["O", 0.1912, 0.2808, 0.0928], ["B", 0.7372, 0.105, 0.3872], ["O", 0.6296, 0.6606, 0.769], ["O", 0.0936, 0.1619, 0.969], ["B", 0.0121, 0.1953, 0.2688], ["La", 0.5939, 0.2767, 0.2866], ["B", 0.72, 0.8543, 0.311], ["O", 0.3308, 0.5987, 0.1723], ["B", 0.9435, 0.307, 0.7188], ["B", 0.5375, 0.3943, 0.5303], ["O", 0.5456, 0.7261, 0.6046], ["B", 0.7378, 0.4957, 0.2387], ["O", 0.2797, 0.7351, 0.6942], ["B", 0.9849, 0.7397, 0.9027], ["La", 0.8092, 0.0763, 0.1213], ["B", 0.9346, 0.4975, 0.5856], ["B", 0.1197, 0.7209, 0.4468], ["O", 0.8946, 0.7849, 0.8416], ["O", 0.8237, 0.5345, 0.6096], ["O", 0.3392, 0.7799, 0.2628], ["O", 0.0193, 0.5268, 0.6618], ["B", 0.1351, 0.9729, 0.6276], ["B", 0.2102, 0.5805, 0.1711], ["O", 0.2827, 0.4359, 0.9765], ["O", 0.5195, 0.3008, 0.0908], ["O", 0.1991, 0.6929, 0.5264], ["O", 0.7745, 0.4023, 0.1747], ["O", 0.3813, 0.3622, 0.3122], ["B", 0.2064, 0.7649, 0.6188], ["O", 0.2955, 0.2001, 0.6345], ["La", 0.6465, 0.9469, 0.5804], ["La", 0.5013, 0.9667, 0.283], ["O", 0.7833, 0.1249, 0.9006], ["La", 0.2511, 0.6219, 0.8664], ["B", 0.5775, 0.752, 0.7108], ["O", 0.0667, 0.0325, 0.5642], ["O", 0.6154, 0.0874, 0.4059], ["O", 0.2539, 0.1666, 0.8293], ["O", 0.0133, 0.7992, 0.9957], ["O", 0.2337, 0.2658, 0.3975], ["O", 0.2481, 0.0397, 0.9904], ["B", 0.0953, 0.2113, 0.0718], ["La", 0.9482, 0.907, 0.4394], ["O", 0.6255, 0.4646, 0.8072], ["O", 0.2178, 0.478, 0.3946], ["O", 0.8949, 0.2268, 0.6546], ["O", 0.7831, 0.2785, 0.0224], ["La", 0.0092, 0.5027, 0.3221], ["La", 0.717, 0.661, 0.4826], ["B", 0.3539, 0.0485, 0.0455], ["La", 0.182, 0.8438, 0.1223], ["O", 0.2592, 0.7477, 0.994], ["La", 0.3845, 0.5836, 0.5772], ["O", 0.7767, 0.1695, 0.2922], ["O", 0.011, 0.6776, 0.4412], ["O", 0.6257, 0.8404, 0.3911], ["O", 0.4122, 0.3583, 0.5465], ["B", 0.5631, 0.5572, 0.7827], ["B", 0.2182, 0.3971, 0.0685], ["O", 0.3637, 0.9732, 0.1288], ["B", 0.2886, 0.8291, 0.3633], ["O", 0.1678, 0.4711, 0.1438], ["O", 0.4315, 0.14, 0.0128], ["O", 0.0039, 0.1861, 0.1492], ["O", 0.5892, 0.119, 0.1389], ["O", 0.1315, 0.8546, 0.6167], ["O", 0.8216, 0.8022, 0.3272], ["O", 0.6901, 0.1006, 0.7236], ["O", 0.643, 0.264, 0.8797], ["O", 0.009, 0.301, 0.3109], ["B", 0.2505, 0.1293, 0.7218], ["B", 0.5469, 0.5912, 0.2882], ["B", 0.3927, 0.2775, 0.6353], ["B", 0.2722, 0.3857, 0.3719], ["O", 0.9763, 0.9388, 0.128], ["O", 0.7055, 0.9268, 0.22], ["B", 0.3923, 0.6852, 0.2188], ["La", 0.8324, 0.5611, 0.8116], ["O", 0.0299, 0.6427, 0.8738], ["B", 0.9449, 0.884, 0.0405], ["O", 0.4712, 0.2729, 0.7138], ["B", 0.7362, 0.2307, 0.9281], ["O", 0.3534, 0.8925, 0.4236], ["O", 0.5749, 0.8562, 0.7488], ["O", 0.6121, 0.3242, 0.4778], ["B", 0.7812, 0.3942, 0.0571], ["La", 0.458, 0.3457, 0.9], ["O", 0.8099, 0.0613, 0.4624], ["B", 0.517, 0.1863, 0.0828], ["O", 0.6181, 0.5108, 0.2352], ["O", 0.4422, 0.5497, 0.7868], ["La", 0.0312, 0.2205, 0.4973], ["O", 0.8709, 0.3652, 0.7885], ["O", 0.8489, 0.9157, 0.9816], ["O", 0.7978, 0.827, 0.5582], ["O", 0.5115, 0.6784, 0.2179], ["B", 0.7537, 0.0642, 0.8046], ["O", 0.4041, 0.1567, 0.3155], ["O", 0.5165, 0.5874, 0.3966], ["O", 0.1641, 0.8122, 0.3723], ["B", 0.1074, 0.4509, 0.6862], ["B", 0.845, 0.8869, 0.8708], ["B", 0.1988, 0.1217, 0.9268], ["O", 0.0247, 0.0994, 0.3302], ["O", 0.2183, 0.4861, 0.6998], ["O", 0.0662, 0.3351, 0.6989], ["La", 0.6951, 0.3064, 0.6783], ["O", 0.7934, 0.4857, 0.9904], ["O", 0.8023, 0.9564, 0.7954], ["O", 0.8048, 0.5459, 0.311], ["O", 0.2014, 0.0223, 0.7077], ["B", 0.3419, 0.2447, 0.3391]]}, "run_times": ["r²SCAN and HSE06 on the channel in our DFT code, 2 runs (3 to 12 atoms): 24 to 45 s each on 16 vCPUs (AMD EPYC, Intel Xeon).", "melt, quench and vibrations of the glass with PET-MAD, 6 runs (115 atoms): 2,564 to 2,788 s each on 4 vCPUs (AMD EPYC).", "r²SCAN relaxation of the glass in our DFT code, 6 runs (115 atoms): 233 to 749 s each on 16 vCPUs (AMD EPYC).", "levels of the glass in our DFT code, once with HSE06 and twice with dielectric-dependent PBE0, 6 runs (115 atoms): 263 to 948 s each on 16 vCPUs (AMD EPYC, Intel Xeon).", "melt and quench of the film with PET-MAD, 16 runs (147 atoms): 2,411 to 3,089 s each on 4 vCPUs (AMD EPYC).", "relaxation of the sheet on the film with PET-MAD and D3, 16 runs (183 atoms): 415 to 739 s each on 4 vCPUs (AMD EPYC).", "r²SCAN+rVV10 relaxation of the stack in our DFT code, 16 runs (183 atoms): 76 to 324 s each on 16 vCPUs (AMD EPYC, Intel Xeon)."]}